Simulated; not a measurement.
{"formula": "HfMo2Mn9", "space_group": "Cm", "property": "magnetic ground state among collinear orders", "method": {"name": "r²SCAN", "program": "dft", "known_error": "On metals of V to Ni other than oxides and halides in our tests, it told rightly whether a magnet has a net moment or is an antiferromagnet in 82 of 96, made strong magnets' net moments 14% too large on average, and gave moments to 13 of 22 that have no magnetic order. Its competing phases and elements may have used any of our builds. Put on one zero, their energies agreed within 0.13 meV per atom in nine of ten, but about one magnetic run in fifty ended in another state."}, "notes": ["The moments are spins alone, and a site's is that within a sphere whose radius is about 0.4 of its atom's shortest bond.", "A label such as Mo1 counts that element's sites, in the structure's order.", "The values with spin–orbit coupling rest on a further run, with no atom moved and the spins started along c. All the others leave it out.", "The polarisation is averaged over about 0.1 eV.", "Moments that are too large can reverse the polarisation's sign, as they do in iron.", "In our tests r²SCAN made most magnetic metals' net moments too large, a few by over half. A weak moment can be several times too large, and even a large one may not be real.", "r²SCAN's large moments on Mn made several metals' volumes over 5% too large in our tests."], "caution": "Some of these results are doubtful; see the notes after them.", "structure": {"cell": {"a": 8.372, "b": 5.014, "c": 8.507, "beta": 109.94}, "sites": [["Hf", "2a", 0, 0, 0], ["Mo", "2a", 0.1241, 0, 0.4382], ["Mo", "2a", 0.8313, 0, 0.562], ["Mn", "2a", 0.3365, 0, 0.0039], ["Mn", "2a", 0.3745, 0, 0.7361], ["Mn", "2a", 0.4774, 0, 0.501], ["Mn", "2a", 0.5671, 0, 0.2647], ["Mn", "2a", 0.6613, 0, 0.9983], ["Mn", "4b", 0.1308, 0.2459, 0.741], ["Mn", "4b", 0.3092, 0.2517, 0.261]], "relaxed_in": "r²SCAN", "starting_structure": "a calculated one from the Alexandria database"}, "values": {"magnetic_order": "ferrimagnetic", "kind_of_order_is_decided_in_this_method": false, "net_moment_μB_per_formula_unit": 3.97, "magnetisation_T": 0.28, "site_moments_μB": {"Hf": -0.1, "Mo1": 0.06, "Mo2": -0.14, "Mn3": -1.86, "Mn1": 3.03, "Mn5": -3.14, "Mn6": 2.82, "Mn7": 2.84, "Mn2": -2.68, "Mn4": -2.55}, "spin_polarisation_at_fermi_level_percent": 9, "with_spin_orbit": {"sizes_of_spin_moments_μB": {"Mn": {"from": 1.84, "to": 3.14}}, "net_spin_moment_μB_per_formula_unit": 3.99}, "without_it_on_the_same_k_points": {"sizes_of_spin_moments_μB": {"Mn": {"from": 1.85, "to": 3.14}}, "net_spin_moment_μB_per_formula_unit": 4.0}, "list_of_orders": [{"order": "spins opposed in 2/3 of the Mn–Mn pairs at 2.39 Å, 2/3 at 2.49 Å, none at 3.93 Å, 2/3 at 4.06 Å and none at 4.11 Å", "energy_meV_per_magnetic_atom": -22}, {"order": "spins opposed in 2/3 of the Mn–Mn pairs at 2.39 Å, 2/3 at 2.49 Å, none at 3.93 Å, 1/3 at 4.06 Å and 2/3 at 4.11 Å", "energy_meV_per_magnetic_atom": -18.0}, {"order": "spins opposed in 7/12 of the Mn–Mn pairs at 2.39 Å, 2/3 at 2.49 Å, none at 3.93 Å, 1/3 at 4.06 Å and 1/3 at 4.11 Å", "energy_meV_per_magnetic_atom": -14.0}, {"order": "spins opposed in half of the Mn–Mn pairs at 2.39 Å, 2/3 at 2.49 Å, none at 3.93 Å, none at 4.06 Å and none at 4.11 Å", "energy_meV_per_magnetic_atom": 0}, {"order": "the ground state's order (spins opposed in 2/3 of the Mn–Mn pairs at 2.39 Å, 5/9 at 2.49 Å, half at 3.93 Å, 2/3 at 4.06 Å and none at 4.11 Å)", "energy_meV_per_magnetic_atom": 9.4}]}, "ground_state": {"method": "r²SCAN", "program": "dft", "energy_above_hull_meV_per_atom": 170}, "notes_on_the_results": {"notes": ["By their coarse meshes of k-points, the list's energies can be several meV off.", "The crystal's relaxation began in space group R-3m with 12 atoms in the primitive cell, and didn't keep that symmetry.", "The magnetic order is undecided, since the runs disagree on how the lowest states rank. One of them has a net moment of 1.7 μB per formula unit, and the values are for another. Spins are opposed in all of the Mn3–Mn6 pairs at 2.38 Å and in all of the Mn4–Mn7 pairs at 2.39 Å.", "This is the lowest state found from 56 collinear starts. The list's distances and energies, per Mn, are from rougher runs with fewer k-points, on the structure relaxed from parallel spins. With the two compared states relaxed and with the full k-points, this state lies 41 meV per Mn below the state that parallel spins led to. The order that is lowest in the list ends 2.6 meV per Mn above this one. Some spins of a parallel start turned over by themselves, so there is no relaxed parallel state to compare with. The list leaves out further states, from +2.3 up.", "By our own fit to the orders' energies, the couplings compete. So a non-collinear order, which this search leaves out, may be lower.", "This order ends lower than in the list, after a relaxation that strains the crystal by up to 2.5% and shifts atoms by up to 0.19 Å."]}}